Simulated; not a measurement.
{"formula": "C2H8CaO6P2", "space_group": "C2/c", "property": "orbital make-up of the electronic states", "method": {"name": "r²SCAN+rVV10, with Löwdin's projections of the states", "program": "our DFT code", "known_error": "In our tests on 61 crystals, our DFT code and VASP agreed within 0.05 eV on a centre and 1 point on a share nine times in ten, but another choice of orbitals often changes a share by 10 to 60% of itself, and typically moves a centre by 0.1 eV, or by 0.3 for an early metal's d and 0.7 for a metal's p."}, "notes": ["Our DFT code projects the states on free atoms' orbitals, made orthogonal by Löwdin's method, and our own script averages over energy, so counts and shares are approximate.", "A shell's centre is the mean energy of the middle 80% of its filled states, over all its element's atoms, and its marks are the means around their 10% and 90% points. Its count includes its share of the bonds, so a formally empty shell has one too.", "What a shell has below the lowest energy that is counted, as in the 2s bands of N, O and F, is left out, so its count can be short.", "Energies are from the valence-band top, and states are counted down to −12 eV. A shell may have gaps between its marks, so its centre is a mean and needn't be a level. Weight in a distant band can pull a mark far out, and the centre too.", "The shares of the highest filled and the lowest empty state are means over any states that are degenerate with them. Those within 0.3 eV can differ, since a flatter band nearby can outweigh that state.", "The empty d shell of Ca is projected on for the shares, and not for the counts.", "The d shell of Ca is wide enough to take in part of the neighbours' states, so its weight in the filled states can be too high.", "The remaining notes are on the crystal's structure and ground state.", "The gap in r²SCAN+rVV10 is typically 20 to 30% too narrow, by our tests."], "caution": "Some of these results are doubtful; see the notes after them.", "structure": {"cell": {"a": 19.898, "b": 5.556, "c": 7.246, "beta": 108.25}, "sites": [["Ca", "4e", 0, 0.127, 0.25], ["H", "8f", 0.1021, 0.2922, 0.6336], ["H", "8f", 0.1797, 0.3183, 0.2742], ["H", "8f", 0.1986, 0.0864, 0.1309], ["H", "8f", 0.2269, 0.3851, 0.1071], ["C", "8f", 0.1851, 0.2763, 0.1327], ["P", "8f", 0.103, 0.3263, 0.9459], ["O", "8f", 0.0448, 0.1809, 0.9861], ["O", "8f", 0.0875, 0.4057, 0.4186], ["O", "8f", 0.1172, 0.2087, 0.7627]], "relaxed_in": "r²SCAN+rVV10", "starting_structure": "a calculated one from the Materials Project"}, "values": {"filled_shells": {"H 1s": {"electrons_per_atom": 0.6, "centre_eV": -4.51, "lower_mark_eV": -9.1, "upper_mark_eV": -2.4}, "C 2p": {"electrons_per_atom": 3.6, "centre_eV": -3.52, "lower_mark_eV": -5.1, "upper_mark_eV": -1.1}, "P 3p": {"electrons_per_atom": 1.2, "centre_eV": -4.61, "lower_mark_eV": -7.8, "upper_mark_eV": -2.6}, "O 2p": {"electrons_per_atom": 5.1, "centre_eV": -2.43, "lower_mark_eV": -6.4, "upper_mark_eV": -0.4}}, "shares_within_0.3_eV_of_the_valence_band_top_percent": {"O 2p": 94, "C 2p": 3, "P 3p": 1, "H 1s": 1, "the rest": 2}, "shares_within_0.3_eV_of_the_conduction_band_bottom_percent": {"H 1s": 32, "O 2p": 2, "Ca 3d": 1, "P 3p": 1, "C 2p": 1, "the rest": 64}, "shares_of_the_highest_filled_state_percent": {"O 2p": 95, "C 2p": 2, "the rest": 2}, "shares_of_the_lowest_empty_state_percent": {"H 1s": 30, "Ca 3d": 1, "O 2p": 1, "P 3p": 1, "the rest": 67}}, "ground_state": {"method": "r²SCAN+rVV10", "program": "our DFT code", "energy_above_hull_meV_per_atom": 22, "magnetic_order": "none"}, "notes_on_the_results": {"notes": ["The rest of the states lies in shells that aren't named, such as most elements' outer s, or in no orbital, as between the atoms. At the conduction-band bottom it is so large that the named shells are a poor description. Most metals' empty p shells aren't projected on, so their neighbours' counts and shares take in part of that weight."]}, "run_times": {"this_property": ["Our DFT code, r²SCAN+rVV10 single point with density of states, 2 runs (38 atoms, 100 k-points, 968-point k-mesh for the density of states): 70 to 80 s each on 16 vCPUs (AMD EPYC).", "Of these, the runs added for the analysis of the shells (methods run: r²SCAN+rVV10) used 19 vCPU-minutes.", "Of these, the runs added for the analysis of the band edges (methods run: r²SCAN+rVV10) used 21 vCPU-minutes.", "A calculation may also rest on runs that weren't added for it."]}}